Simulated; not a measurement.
{"formula": "MgTiO3", "space_group": "R-3", "property": "the optical frequencies, with the atoms that move in each", "method": {"name": "lattice dynamics at Γ, starting from the crystal as relaxed in r²SCAN0", "program": "our DFT code", "run_in": "r²SCAN0", "as_run": ["Our DFT code calculated the vibrations at Γ by perturbation theory in r²SCAN0, for the relaxed crystal. The force constants come from a coarser k-mesh than usual, and are corrected by the change that r²SCAN shows between the two."], "in_general": "The harmonic frequencies at the zone centre of the primitive cell are calculated in the ground state's own method and magnetic order, for a metal or an insulator. They leave out the longitudinal shift, anharmonicity and the rest of the zone, so they can't show that a crystal is stable. Against 15 or more crystals' measurements, r²SCAN's and HSE06's highest frequency was typically 2 or 3% off, more if soft. Our DFT code gives the force constants, or VASP the forces on displaced atoms, from which our own scripts take them. The scripts impose the crystal's symmetry and the acoustic sum rule, and find the modes."}, "notes": ["Our DFT code calculated the vibrations at Γ by perturbation theory in r²SCAN0, for the relaxed crystal. The force constants come from a coarser k-mesh than usual, and are corrected by the change that r²SCAN shows between the two."], "structure": {"cell": {"a": 5.021, "c": 13.786}, "sites": [["Mg", "6c", 0, 0, 0.1451], ["Ti", "6c", 0, 0, 0.3553], ["O", "18f", 0.0178, 0.3722, 0.9203]], "relaxed_in": "r²SCAN0", "starting_structure": "a measured one from the Crystallography Open Database"}, "values": {"lowest_optical_vibration_at_Γ_in_cm⁻¹": 234, "highest_vibration_at_Γ_without_the_longitudinal_shift_in_cm⁻¹": 744}, "notes_on_the_results": {"notes": ["Optical vibrations at Γ in cm⁻¹, each with the element that has the largest share of its kinetic energy: 234 (76% Ti), 285 (×2, 37% O), 297 (×2, 86% O), 319 (55% O), 319 (75% Mg), 337 (×2, 51% Mg), 340 (×2, 40% Ti), 368 (×2, 44% Mg), 413 (98% O), 425 (54% O), 464 (×2, 93% O), 506 (×2, 63% O), 515 (99% O), 531 (57% O), 566 (×2, 87% O), 664 (×2, 86% O), 744 (93% O), 744 (99% O). In a polar crystal these are the transverse frequencies.", "Each element's frequency in cm⁻¹, if one of its atoms moved in every primitive cell, all in step, with the other atoms held, as a root mean square over sites and directions: Mg 331, Ti 369 and O 490. The root mean square of all the frequencies at Γ, with the three acoustic ones as zero, is 440 cm⁻¹."]}, "run_times": {"this_calculation": ["Our DFT code, r²SCAN0 DFPT Γ-point phonons with their ground state (10 atoms, 4×4×4 k-mesh): 13 min on 16 vCPUs (Intel Xeon).", "Our DFT code, r²SCAN DFPT Γ-point phonons with their ground state, 2 runs (10 atoms): 90 s (98 k-points) and 1.7 min (4×4×4 k-mesh) on 16 vCPUs (Intel Xeon).", "Together these used 4.3 vCPU-hours."]}}